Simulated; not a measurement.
{"formula": "CsVF4", "space_group": "P2/c", "property": "infrared spectrum", "method": {"name": "r²SCAN+U (U = 1 eV on V), from the harmonic vibrations at Γ and the Born charges, with those charges from Berry phases, and with the electronic permittivity in HSE06", "program": "dft", "known_error": "In our tests of r²SCAN on 200 measured infrared and Raman lines of 41 crystals, half of the frequencies were within 1.6% and nine in ten within 7%, soft ones worst, but no intensity was compared with a measurement; none of those tests was on a magnet."}, "notes": ["In our tests HSE06's electronic permittivity was 5% below the measured one in MnO, and 7 to 25% below PBEsol+U's in four oxides.", "By symmetry, the optical modes are 14Ag + 16Bg, seen in Raman spectra alone; and 19Au + 20Bu, seen in infrared spectra alone.", "Only a few kinds of bond are examined in naming a mode's motion, so it may also stretch others.", "The lines are at their harmonic, transverse frequencies. Stability away from Γ wasn't calculated. Intensities are areas, averaged over directions and for a mole of the formula as it's written. A relative one has the largest as 100, and is null where symmetry forbids the line. Brackets give the direction of the field that is absorbed. Only the main shares of the kinetic energy are given.", "The remaining notes are on the crystal's structure and ground state.", "In our tests on five chlorides and bromides, the gap in r²SCAN with a U was up to 1.5 eV too narrow. We have tested no fluoride, whose gap may be several eV too narrow.", "r²SCAN+U can choose the wrong magnetic order, or give one to a crystal that really has none.", "With a U, an order of the d orbitals can distort a crystal far more than it really does."], "caution": "The crystal's structure or ground state is in some doubt; see the notes after the results.", "values": {"infrared_active_lines": 39, "strongest_line_cm-1": 548, "its_intensity_km_per_mol": 626, "total_intensity_km_per_mol": 1942, "highest_polar_longitudinal_frequency_cm-1": 662, "lines": [{"frequency_cm-1": 30, "symmetry": "Ag", "relative_intensity": null, "raman_active": true, "kinetic_energy": "Cs 70%, F 30%"}, {"frequency_cm-1": 43, "symmetry": "Bg", "relative_intensity": null, "raman_active": true, "kinetic_energy": "Cs 87%"}, {"frequency_cm-1": 44, "symmetry": "Au (∥ b)", "relative_intensity": 0, "raman_active": false, "kinetic_energy": "Cs 99%"}, {"frequency_cm-1": 45, "symmetry": "Ag", "relative_intensity": null, "raman_active": true, "kinetic_energy": "Cs 68%, F 32%"}, {"frequency_cm-1": 47, "symmetry": "Bg", "relative_intensity": null, "raman_active": true, "kinetic_energy": "Cs 100%"}, {"frequency_cm-1": 68, "symmetry": "Bg", "relative_intensity": null, "raman_active": true, "kinetic_energy": "F 87%"}, {"frequency_cm-1": 69, "symmetry": "Bu (⊥ b)", "relative_intensity": 3, "raman_active": false, "kinetic_energy": "Cs 48%, F 29%, V 23%"}, {"frequency_cm-1": 71, "symmetry": "Bu (⊥ b)", "relative_intensity": 3, "raman_active": false, "kinetic_energy": "Cs 48%, F 28%, V 24%"}, {"frequency_cm-1": 71, "symmetry": "Ag", "relative_intensity": null, "raman_active": true, "kinetic_energy": "F 58%, Cs 42%"}, {"frequency_cm-1": 81, "symmetry": "Bu (⊥ b)", "relative_intensity": 0, "raman_active": false, "kinetic_energy": "Cs 97%"}, {"frequency_cm-1": 82, "symmetry": "Au (∥ b)", "relative_intensity": 8, "raman_active": false, "kinetic_energy": "Cs 49%, F 37%"}, {"frequency_cm-1": 82, "symmetry": "Bu (⊥ b)", "relative_intensity": 0, "raman_active": false, "kinetic_energy": "Cs 98%"}, {"frequency_cm-1": 84, "symmetry": "Ag", "relative_intensity": null, "raman_active": true, "kinetic_energy": "F 81%, Cs 19%"}, {"frequency_cm-1": 87, "symmetry": "Bg", "relative_intensity": null, "raman_active": true, "kinetic_energy": "F 97%"}, {"frequency_cm-1": 96, "symmetry": "Bg", "relative_intensity": null, "raman_active": true, "kinetic_energy": "Cs 97%"}, {"frequency_cm-1": 97, "symmetry": "Bg", "relative_intensity": null, "raman_active": true, "kinetic_energy": "Cs 99%"}, {"frequency_cm-1": 104, "symmetry": "Au (∥ b)", "relative_intensity": 0, "raman_active": false, "kinetic_energy": "F 62%, V 38%"}, {"frequency_cm-1": 105, "symmetry": "Au (∥ b)", "relative_intensity": 0, "raman_active": false, "kinetic_energy": "F 61%, V 39%"}, {"frequency_cm-1": 106, "symmetry": "Bu (⊥ b)", "relative_intensity": 0, "raman_active": false, "kinetic_energy": "F 67%, V 31%"}, {"frequency_cm-1": 108, "symmetry": "Bu (⊥ b)", "relative_intensity": 0, "raman_active": false, "kinetic_energy": "F 66%, V 33%"}, {"frequency_cm-1": 120, "symmetry": "Ag", "relative_intensity": null, "raman_active": true, "kinetic_energy": "F 100%"}, {"frequency_cm-1": 160, "symmetry": "Bu (⊥ b)", "relative_intensity": 4, "raman_active": false, "kinetic_energy": "F 94%"}, {"frequency_cm-1": 168, "symmetry": "Au (∥ b)", "relative_intensity": 0, "raman_active": false, "kinetic_energy": "F 58%, V 42%"}, {"frequency_cm-1": 169, "symmetry": "Ag", "relative_intensity": null, "raman_active": true, "kinetic_energy": "F 100%"}, {"frequency_cm-1": 170, "symmetry": "Ag", "relative_intensity": null, "raman_active": true, "kinetic_energy": "F 100%"}, {"frequency_cm-1": 171, "symmetry": "Bg", "relative_intensity": null, "raman_active": true, "kinetic_energy": "F 100%"}, {"frequency_cm-1": 173, "symmetry": "Au (∥ b)", "relative_intensity": 0, "raman_active": false, "kinetic_energy": "F 81%, V 19%"}, {"frequency_cm-1": 175, "symmetry": "Bg", "relative_intensity": null, "raman_active": true, "kinetic_energy": "F 100%"}, {"frequency_cm-1": 176, "symmetry": "Bu (⊥ b)", "relative_intensity": 1, "raman_active": false, "kinetic_energy": "F 89%"}, {"frequency_cm-1": 179, "symmetry": "Bg", "relative_intensity": null, "raman_active": true, "kinetic_energy": "F 100%"}, {"frequency_cm-1": 180, "symmetry": "Au (∥ b)", "relative_intensity": 0, "raman_active": false, "kinetic_energy": "F 86%"}, {"frequency_cm-1": 180, "symmetry": "Bu (⊥ b)", "relative_intensity": 9, "raman_active": false, "kinetic_energy": "F 93%"}, {"frequency_cm-1": 181, "symmetry": "Bg", "relative_intensity": null, "raman_active": true, "kinetic_energy": "F 100%"}, {"frequency_cm-1": 198, "symmetry": "Au (∥ b)", "relative_intensity": 0, "raman_active": false, "kinetic_energy": "F 90%"}, {"frequency_cm-1": 200, "symmetry": "Bu (⊥ b)", "relative_intensity": 2, "raman_active": false, "kinetic_energy": "F 95%"}, {"frequency_cm-1": 212, "symmetry": "Au (∥ b)", "relative_intensity": 0, "raman_active": false, "kinetic_energy": "F 85%"}, {"frequency_cm-1": 217, "symmetry": "Au (∥ b)", "relative_intensity": 0, "raman_active": false, "kinetic_energy": "F 83%, V 17%"}, {"frequency_cm-1": 232, "symmetry": "Au (∥ b)", "relative_intensity": 0, "raman_active": false, "kinetic_energy": "F 74%, V 26%"}, {"frequency_cm-1": 235, "symmetry": "Au (∥ b)", "relative_intensity": 0, "raman_active": false, "kinetic_energy": "F 69%, V 31%"}, {"frequency_cm-1": 243, "symmetry": "Bu (⊥ b)", "relative_intensity": 5, "raman_active": false, "kinetic_energy": "F 76%, V 24%"}, {"frequency_cm-1": 252, "symmetry": "Bu (⊥ b)", "relative_intensity": 0, "raman_active": false, "kinetic_energy": "F 80%, V 20%"}, {"frequency_cm-1": 252, "symmetry": "Ag", "relative_intensity": null, "raman_active": true, "kinetic_energy": "F 100%"}, {"frequency_cm-1": 256, "symmetry": "Bu (⊥ b)", "relative_intensity": 15, "raman_active": false, "kinetic_energy": "F 64%, V 36%"}, {"frequency_cm-1": 265, "symmetry": "Bg", "relative_intensity": null, "raman_active": true, "kinetic_energy": "F 100%"}, {"frequency_cm-1": 266, "symmetry": "Ag", "relative_intensity": null, "raman_active": true, "kinetic_energy": "F 100%"}, {"frequency_cm-1": 268, "symmetry": "Bg", "relative_intensity": null, "raman_active": true, "kinetic_energy": "F 100%"}, {"frequency_cm-1": 270, "symmetry": "Bu (⊥ b)", "relative_intensity": 16, "raman_active": false, "kinetic_energy": "F 71%, V 29%"}, {"frequency_cm-1": 271, "symmetry": "Ag", "relative_intensity": null, "raman_active": true, "kinetic_energy": "F 100%"}, {"frequency_cm-1": 284, "symmetry": "Au (∥ b)", "relative_intensity": 0, "raman_active": false, "kinetic_energy": "F 83%, V 17%"}, {"frequency_cm-1": 385, "symmetry": "Bu (⊥ b)", "relative_intensity": 0, "raman_active": false, "kinetic_energy": "V 88%", "motion": "stretches V–F"}, {"frequency_cm-1": 391, "symmetry": "Bu (⊥ b)", "relative_intensity": 4, "raman_active": false, "kinetic_energy": "V 87%", "motion": "stretches V–F"}, {"frequency_cm-1": 419, "symmetry": "Au (∥ b)", "relative_intensity": 1, "raman_active": false, "kinetic_energy": "V 74%, F 26%", "motion": "stretches V–F"}, {"frequency_cm-1": 421, "symmetry": "Au (∥ b)", "relative_intensity": 1, "raman_active": false, "kinetic_energy": "V 77%, F 23%", "motion": "stretches V–F"}, {"frequency_cm-1": 473, "symmetry": "Ag", "relative_intensity": null, "raman_active": true, "kinetic_energy": "F 100%", "motion": "stretches V–F"}, {"frequency_cm-1": 474, "symmetry": "Bg", "relative_intensity": null, "raman_active": true, "kinetic_energy": "F 100%", "motion": "stretches V–F"}, {"frequency_cm-1": 477, "symmetry": "Bg", "relative_intensity": null, "raman_active": true, "kinetic_energy": "F 100%", "motion": "stretches V–F"}, {"frequency_cm-1": 481, "symmetry": "Bu (⊥ b)", "relative_intensity": 64, "raman_active": false, "kinetic_energy": "F 78%, V 22%", "motion": "stretches V–F"}, {"frequency_cm-1": 484, "symmetry": "Ag", "relative_intensity": null, "raman_active": true, "kinetic_energy": "F 100%", "motion": "stretches V–F"}, {"frequency_cm-1": 484, "symmetry": "Au (∥ b)", "relative_intensity": 0, "raman_active": false, "kinetic_energy": "F 74%, V 26%", "motion": "stretches V–F"}, {"frequency_cm-1": 491, "symmetry": "Bu (⊥ b)", "relative_intensity": 70, "raman_active": false, "kinetic_energy": "F 77%, V 23%", "motion": "stretches V–F"}, {"frequency_cm-1": 493, "symmetry": "Au (∥ b)", "relative_intensity": 0, "raman_active": false, "kinetic_energy": "F 74%, V 26%", "motion": "stretches V–F"}, {"frequency_cm-1": 534, "symmetry": "Au (∥ b)", "relative_intensity": 0, "raman_active": false, "kinetic_energy": "F 53%, V 47%", "motion": "stretches V–F"}, {"frequency_cm-1": 537, "symmetry": "Ag", "relative_intensity": null, "raman_active": true, "kinetic_energy": "F 100%", "motion": "stretches V–F"}, {"frequency_cm-1": 540, "symmetry": "Bu (⊥ b)", "relative_intensity": 0, "raman_active": false, "kinetic_energy": "F 52%, V 48%", "motion": "stretches V–F"}, {"frequency_cm-1": 543, "symmetry": "Bu (⊥ b)", "relative_intensity": 0, "raman_active": false, "kinetic_energy": "F 52%, V 48%", "motion": "stretches V–F"}, {"frequency_cm-1": 548, "symmetry": "Au (∥ b)", "relative_intensity": 100, "raman_active": false, "kinetic_energy": "F 51%, V 49%", "motion": "stretches V–F"}, {"frequency_cm-1": 579, "symmetry": "Bg", "relative_intensity": null, "raman_active": true, "kinetic_energy": "F 100%", "motion": "stretches V–F"}, {"frequency_cm-1": 585, "symmetry": "Bg", "relative_intensity": null, "raman_active": true, "kinetic_energy": "F 100%", "motion": "stretches V–F"}, {"frequency_cm-1": 603, "symmetry": "Ag", "relative_intensity": null, "raman_active": true, "kinetic_energy": "F 100%", "motion": "stretches V–F"}]}, "structure": {"cell": {"a": 7.757, "b": 6.568, "c": 10.971, "beta": 134.73}, "sites": [["Cs", "2e", 0, 0.4513, 0.25], ["Cs", "2f", 0.5, 0.5194, 0.25], ["V", "2a", 0, 0, 0], ["V", "2d", 0.5, 0, 0], ["F", "4g", 0.014, 0.2845, 0.9848], ["F", "4g", 0.2066, 0.0284, 0.2451], ["F", "4g", 0.2952, 0.0439, 0.5402], ["F", "4g", 0.4552, 0.2841, 0.987]], "relaxed_in": "r²SCAN+U (U = 1 eV on V)", "starting_structure": "a calculated one from the Materials Project"}, "ground_state": {"method": "r²SCAN+U", "program": "dft", "energy_above_hull_meV_per_atom": 0, "magnetic_order": "antiferromagnetic", "kind_of_order_is_decided_in_this_method": false}, "notes_on_the_results": {"notes": ["The Born charges, as means over directions and each element's atoms, are 1.39 for Cs, 3.50 for V and −1.22 for F. A line's dipole needn't follow from the mean Born charges, since their principal values run from −2.36 to −0.57 for F.", "The remaining notes are on the crystal's structure and ground state.", "The crystal's structure is within 0.1 Å of space group Pmmn.", "The crystal's relaxation began in space group Pmmn with 24 atoms in the primitive cell, and didn't keep that symmetry.", "The magnetic order is undecided, since the lowest states are too close to rank with confidence."]}, "run_times": {"this_property": ["r²SCAN+U finite-difference Γ-point phonons with their ground state (48 atoms, 18 k-points, spin-polarised): 43 min on 16 vCPUs (AMD EPYC).", "r²SCAN+U single point with Berry-phase polarisation, 37 runs (48 atoms, 48 k-points, spin-polarised): 62 s to 2.5 min each on 16 vCPUs (AMD EPYC), summing to 76 min.", "HSE06 single point (48 atoms, 6 k-points, spin-polarised): 2.1 h on 16 vCPUs (AMD EPYC).", "HSE06 DFPT permittivity and Born charges with their ground state (48 atoms, 6 k-points, further k-points of its own for the field's response, spin-polarised): 20 min on 32 vCPUs (AMD EPYC).", "Together these used 76 vCPU-hours."]}}